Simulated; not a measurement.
{"formula": "BiSb", "space_group": "P2/m", "property": "Bader charges", "method": {"name": "r²SCAN+rVV10, with Bader's analysis of the density", "program": "our DFT code", "known_error": "In our tests on over 100 crystals, our DFT code's and VASP's mean charges of an element differed by 0.01 e in the median, and by about 0.3 e at most, in perchlorates, where our DFT code's match a calculation with all the electrons."}, "notes": ["A Bader charge is not an oxidation state: in a salt it's usually smaller, and in an alloy it also counts how the atoms share the space.", "Our own script averages the atoms' charges, and gives any maximum of the density on a bond between two like atoms of a non-metal or metalloid to those atoms.", "Electrons between the atoms, as in an electride, count as an atom's unless the density has a maximum there.", "The values leave out spin–orbit coupling."], "caution": "The crystal's structure or ground state is in some doubt; see the notes after the results.", "values": {"mean_charges_e": {"Bi": 0.14, "Sb": -0.14}, "mean_basin_volumes_Å3": {"Bi": 33.1, "Sb": 33.8}}, "structure": {"cell": {"a": 4.667, "b": 4.43, "c": 6.495, "beta": 94.9}, "sites": [["Bi", "2m", 0.0328, 0, 0.2367], ["Sb", "2n", 0.4676, 0.5, 0.2768]], "relaxed_in": "r²SCAN+rVV10", "starting_structure": "a calculated one from the Alexandria database"}, "ground_state": {"method": "r²SCAN+rVV10", "program": "our DFT code", "energy_above_hull_meV_per_atom": 14, "magnetic_order": "none"}, "notes_on_the_results": {"notes": ["The remaining notes are on the crystal's structure and ground state.", "The crystal lies 14 meV per atom above another structure of this formula, one from the Materials Project in space group R3m."]}, "run_times": {"this_property": ["Our DFT code, r²SCAN+rVV10 single point with Bader charges (4 atoms, 1,584 k-points): 12 s on 16 vCPUs (AMD EPYC)."]}}